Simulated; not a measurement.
{"formula": "TiTa5", "space_group": "Cmmm", "property": "electric field gradients and quadrupole couplings", "method": {"name": "r²SCAN", "program": "dft", "known_error": "In our tests on 74 crystals, none a known magnet or with a U, 83 quadrupole couplings lay typically 10% from the measured ones, but small ones can be far off, and in four salts with nearly degenerate d orbitals Fe's Mössbauer splittings were mostly 1.6 to 3 times too large."}, "notes": ["The gradients are for atoms at rest. Vzz is the tensor's principal value of largest size. A coupling is the size of eQVzz/h, for the isotope's tabulated quadrupole moment Q (Stone, IAEA, INDC(NDS)-0833, 2021). A site's number counts its element's sites in the structure's order.", "Spin–orbit coupling is left out, which can move the gradients at and beside Ta. In our tests it moved some heavy elements' by next to nothing, and Bi's in Bi₂Se₃ by over half.", "The gradients are those of the magnetic state, whose order, uneven filling of the orbitals or slight distortion can give a site a gradient or an asymmetry that the structure's symmetry forbids. Where it makes a site's atoms differ, the largest is given. An NQR line leaves out the hyperfine field of that order, which would split it."], "caution": "Some of these results are doubtful; see the notes after them.", "values": {"sites": {"Ti": {"Vzz_1e21_V_per_m2": 0.58, "asymmetry": 0.66, "Vzz_axis": "along c", "isotope": "49Ti", "quadrupole_coupling_size_MHz": 3.48, "highest_NQR_line_MHz": 0.711}, "Ta1": {"Vzz_1e21_V_per_m2": 9.77, "asymmetry": 0.79, "isotope": "181Ta", "quadrupole_coupling_size_MHz": 749, "highest_NQR_line_MHz": 150}, "Ta2": {"Vzz_1e21_V_per_m2": null}, "Ta3": {"Vzz_1e21_V_per_m2": -4.75, "asymmetry": 0.37, "isotope": "181Ta", "quadrupole_coupling_size_MHz": 364, "highest_NQR_line_MHz": 77.0}}}, "structure": {"cell": {"a": 4.635, "b": 13.982, "c": 3.316}, "sites": [["Ti", "2a", 0, 0, 0], ["Ta", "2c", 0.5, 0, 0.5], ["Ta", "4i", 0, 0.3354, 0], ["Ta", "4j", 0, 0.1682, 0.5]], "relaxed_in": "r²SCAN", "starting_structure": "a calculated one from the Alexandria database"}, "ground_state": {"method": "r²SCAN", "program": "dft", "energy_above_hull_meV_per_atom": 44, "magnetic_order": "antiferromagnetic"}, "notes_on_the_results": {"notes": ["In 10²¹ V/m², Vzz comes out as −1.37 (asymmetry 0.75) at Ta2. That isn't given as a value, since it changes much with the k-points.", "At Ti, a coarser mesh of k-points changes the gradient by 14%.", "At Ta1 and Ta3, a coarser mesh of k-points may change the gradient by up to a quarter, or by 0.04 × 10²¹ V/m² where it is small.", "The remaining notes are on the crystal's structure and ground state.", "Only some starts reach its moments, and DFT often gives such a metal moments that the real one lacks, so this one's may not be real."]}, "run_times": {"this_property": ["r²SCAN single point with electric field gradients, 2 runs (12 atoms, spin-polarised): 37 s (432 k-points) and 63 s (900 k-points) on 16 vCPUs (AMD EPYC)."]}}